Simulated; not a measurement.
{"formula": "Ni3Sn4", "space_group": "C2/m", "property": "the elastic constants, and the bulk, shear and Young's moduli", "method": {"name": "small strains, starting from the crystal as relaxed in revPBE+D3", "program": "our DFT code", "run_in": "revPBE+D3", "as_run": ["Our DFT code strained the relaxed crystal, in revPBE+D3."], "in_general": "The cell is strained slightly along each independent direction, its atoms are relaxed, and the elastic constants are read from the stresses, in the ground state's own method and magnetic order. The moduli are Hill's means for a dense polycrystal at 0 K. They say how a perfect crystal gives at first, and nothing of when it yields or breaks. Our DFT code, VASP or ABINIT gives the forces and stresses, and our own scripts fit the constants to them. Outside our DFT code they also relax the atoms, and they correct VASP's stress for its cutoff."}, "notes": ["Our DFT code strained the relaxed crystal, in revPBE+D3."], "caution": "Some of these results are doubtful; see the notes after them.", "values": {"bulk_modulus_in_GPa": 112, "shear_modulus_in_GPa": 56, "Young's_modulus_in_GPa": 145}, "structure": {"cell": {"a": 12.096, "b": 4.028, "c": 5.197, "beta": 105.47}, "sites": [["Ni", "2a", 0, 0, 0], ["Ni", "4i", 0.2164, 0, 0.3347], ["Sn", "4i", 0.1709, 0, 0.8104], ["Sn", "4i", 0.429, 0, 0.6861]], "relaxed_in": "revPBE+D3", "starting_structure": "a measured one from the Crystallography Open Database"}, "notes_on_the_results": {"notes": ["Elastic constants in GPa (atoms relaxed under strains of about 2%, x along a and y in the plane of a and b): C₁₁ = 203, C₁₂ = 74.1, C₁₃ = 67.3, C₂₂ = 171, C₂₃ = 86.7, C₃₃ = 185, C₄₄ = 71.7, C₅₅ = 58.7, C₆₆ = 52.3, C₁₅ = −26.3, C₂₅ = 5.7, C₃₅ = −6.3, C₄₆ = 13.4.", "A polycrystal, by Hill's mean: bulk modulus 112 GPa, shear modulus 56.3 GPa, Young's modulus 145 GPa, Poisson's ratio 0.28."], "on_the_method": {"caveats": ["D3's coefficients change steeply with this crystal's size, which may have given it a false cell, energy, modulus or magnetic order."]}}, "run_times": {"this_calculation": ["Our DFT code, revPBE+D3 relaxation in a fixed cell for the elastic constants, 8 runs (7 atoms, 3,757 k-points): from 78 s to 4.8 min (both of those: 5 steps) on 16 vCPUs, summing to 24 min."]}}